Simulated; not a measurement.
{"formula": "FePd4Ag2", "space_group": "R-3m", "property": "band gap", "method": {"name": "HSE06, without phonons or spin–orbit coupling", "program": "dft", "known_error": "In our tests HSE06 gave no result for about one crystal in 500."}, "notes": ["The remaining notes are on the crystal's structure and ground state.", "r²SCAN puts the magnetic metals Cr, Fe and Co too low in energy beside many of their compounds, so one that has been made can seem unstable, most of all where that element is among its competing phases.", "r²SCAN can give a metal moments that are too large, or that the real one lacks, and can choose the wrong order."], "caution": "The crystal's structure or ground state is in some doubt; see the notes after the results.", "structure": {"cell": {"a": 2.791, "c": 47.351}, "sites": [["Fe", "3a", 0, 0, 0], ["Pd", "6c", 0, 0, 0.1426], ["Pd", "6c", 0, 0, 0.29], ["Ag", "6c", 0, 0, 0.427]], "relaxed_in": "r²SCAN", "starting_structure": "a calculated one from the Alexandria database"}, "values": {"band_gap_eV": null}, "ground_state": {"method": "r²SCAN", "program": "dft", "energy_above_hull_meV_per_atom": 63, "band_gap_eV": 0.0, "magnetic_order": "antiferromagnetic", "kind_of_order_is_decided_in_this_method": false}, "notes_on_the_results": {"notes": ["HSE06 gave no result. The run of HSE06 didn't finish.", "The remaining notes are on the crystal's structure and ground state.", "The magnetic order is undecided, since the lowest states are too close to rank with confidence."]}, "run_times": {"this_property": ["HSE06 single point with band energies, unfinished (14 atoms, 100 k-points, bands at 6 k-points, spin-polarised): 5.0 h on 16 vCPUs (AMD EPYC).", "HSE06 single point, unfinished (14 atoms, 100 k-points, spin-polarised): 5.0 h on 16 vCPUs (AMD EPYC).", "Together these used 160 vCPU-hours."]}}